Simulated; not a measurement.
{"formula": "ScCo2Ga", "space_group": "P4/mmm", "property": "altermagnetism and spin splitting", "method": {"name": "r²SCAN", "program": "dft", "known_error": "Its classing of a given order agreed with a second analysis for all 137 antiferromagnets in our tests, so it is as sure as the calculated order and structure."}, "notes": ["The remaining notes are on the crystal's structure and ground state.", "r²SCAN puts the magnetic metals Cr, Fe and Co too low in energy beside many of their compounds, so one that has been made can seem unstable, most of all where that element is among its competing phases.", "r²SCAN can give a metal moments that are too large, or that the real one lacks, and can choose the wrong order."], "caution": "The crystal's structure or ground state is in some doubt; see the notes after the results.", "values": {"is_altermagnet": false, "largest_spin_moment_within_a_sphere_μB": 1.26, "best_other_order_less_best_altermagnet_meV_per_magnetic_atom": -10}, "structure": {"cell": {"a": 4.129, "c": 3.155}, "sites": [["Sc", "1a", 0, 0, 0], ["Co", "2e", 0, 0.5, 0.5], ["Ga", "1c", 0.5, 0.5, 0]], "relaxed_in": "r²SCAN", "starting_structure": "a calculated one from the Open Quantum Materials Database"}, "ground_state": {"method": "r²SCAN", "program": "dft", "energy_above_hull_meV_per_atom": 104, "magnetic_order": "antiferromagnetic"}, "notes_on_the_results": {"notes": ["In the calculated order, spins are parallel out to 2.92 Å, and opposed in all of the Co–Co pairs at 3.16 Å and in none at 4.13 Å. The real crystal's pattern can be another.", "It isn't an altermagnet, since a translation takes one spin's atoms to the other's, which makes the two spins' bands the same at every k-point. Of the orders that were searched, the best altermagnet lies 10 meV per Co higher. That compares the best order of each sort on the structure and k-points of the search's rougher runs, and so leaves out what each gains by relaxing.", "The remaining notes are on the crystal's structure and ground state.", "Another structure of this formula, one from the Materials Project in space group Fm-3m, lies 54 meV per atom below the crystal."]}}